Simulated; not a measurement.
{"formula": "NaCa2C3H", "space_group": "P4/mbm", "property": "orbital make-up of the electronic states", "method": {"name": "r²SCAN, with Löwdin's projections of the states", "program": "our DFT code", "known_error": "In our tests on 61 crystals, our DFT code and VASP agreed within 0.05 eV on a centre and 1 point on a share nine times in ten, but another choice of orbitals often changes a share by 10 to 60% of itself, and typically moves a centre by 0.1 eV, or by 0.3 for an early metal's d and 0.7 for a metal's p."}, "notes": ["Our DFT code projects the states on free atoms' orbitals, made orthogonal by Löwdin's method, and our own script averages over energy, so counts and shares are approximate.", "A shell's centre is the mean energy of the middle 80% of its filled states, over all its element's atoms, and its marks are the means around their 10% and 90% points. Its count includes its share of the bonds, so a formally empty shell has one too.", "Energies are from the valence-band top, and states are counted down to −12 eV, or −17 for C 2p. A shell may have gaps between its marks, so its centre is a mean and needn't be a level. Weight in a distant band can pull a mark far out, and the centre too.", "The shares of the highest filled and the lowest empty state are means over any states that are degenerate with them. Those within 0.3 eV can differ, since a flatter band nearby can outweigh that state.", "The rest of the states lies in shells that aren't named, such as most elements' outer s, or in no orbital, as between the atoms. Most metals' empty p shells aren't projected on, so their neighbours' counts and shares take in part of that weight.", "The empty d shell of Ca is projected on for the shares, and not for the counts.", "The d shell of Ca is wide enough to take in part of the neighbours' states, so its weight in the filled states can be too high.", "The remaining notes are on the crystal's structure and ground state.", "The gap in r²SCAN is typically 20 to 30% too narrow, by our tests."], "values": {"filled_shells": {"C 2p": {"electrons_per_atom": 3.6, "centre_eV": -4.11, "lower_mark_eV": -10.7, "upper_mark_eV": -0.8}, "H 1s": {"electrons_per_atom": 1.6, "centre_eV": -3.97, "lower_mark_eV": -5.1, "upper_mark_eV": -3.0}}, "shares_within_0.3_eV_of_the_valence_band_top_percent": {"C 2p": 86, "Ca 3d": 12, "the rest": 2}, "shares_within_0.3_eV_of_the_conduction_band_bottom_percent": {"Ca 3d": 83, "C 2p": 6, "the rest": 12}, "shares_of_the_highest_filled_state_percent": {"C 2p": 91, "Ca 3d": 7, "the rest": 2}, "shares_of_the_lowest_empty_state_percent": {"Ca 3d": 85, "C 2p": 4, "the rest": 11}}, "structure": {"cell": {"a": 6.916, "c": 3.88}, "sites": [["Na", "2a", 0, 0, 0], ["Ca", "4h", 0.1805, 0.6805, 0.5], ["C", "2d", 0, 0.5, 0], ["C", "4g", 0.3643, 0.8643, 0], ["H", "2b", 0, 0, 0.5]], "relaxed_in": "r²SCAN", "starting_structure": "a calculated one, made by putting other elements into a structure from the Materials Project or the Crystallography Open Database and relaxing it with the learned potential PET-OMat"}, "ground_state": {"method": "r²SCAN", "program": "our DFT code", "energy_above_hull_meV_per_atom": 32, "magnetic_order": "none"}, "run_times": {"this_property": ["Our DFT code, r²SCAN single point with density of states, 2 runs (14 atoms, 112 k-points, 896-point k-mesh for the density of states): 9 to 10 s each on 16 vCPUs (Intel Xeon).", "Of these, the runs added for the analysis of the shells (methods run: r²SCAN) used 2.4 vCPU-minutes.", "Of these, the runs added for the analysis of the band edges (methods run: r²SCAN) used 2.7 vCPU-minutes.", "A calculation may also rest on runs that weren't added for it."]}}